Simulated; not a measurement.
{"property": "adsorption energy", "adsorbate": "C2H6", "adsorbate_name": "ethane", "adsorbate_formula": "C2H6", "surface": "bare θ-TaN(0001), ending in Ta", "series": ["Adsorption of ethyl compounds, EtX, on bare θ-TaN(0001), ending in Ta, changing the head group X"], "definition": "The energy of the slab with one adsorbate, less those of the relaxed clean slab and the free adsorbate, so that a negative one means binding. It has no zero-point, thermal or spin–orbit term.", "method": "Plane-wave PAW DFT, with a dipole correction and Gaussian smearing of 0.2 eV, extrapolated to none. r²SCAN+rVV10 relaxed the slabs at a cutoff of 570 eV with a shifted 2×2 mesh, and their energies are single points with a shifted 3×3 mesh. rev-vdW-DF2, vdW-DF2 and RPBE each relaxed the lowest structure and its references again, with no search of its own (so a looser form may be lower in it) and with the slab scaled to its own lattice, at 510 eV (570 for vdW-DF2). The free adsorbate is in a box, at Γ with 0.01 eV of smearing. The DFT code's cutoffs are the middle of a smooth edge, and its single points have its search for lower electronic states. The slab's runs have no spin.", "slab": "The slab was cut from the bulk crystal, with 7 atomic layers, and Ta outermost on both sides. The lowest 3 are held at the bulk's places. Its cell has 48 Ta and 36 N, and one adsorbate on one side, which is 1.12 per nm².", "search": "The learned potential PET-MAD with D3 and another learned potential proposed poses from 240 starts and 48 further moves. DFT took a few steps in 11 trials, and went on to relax 5. The search was for the whole molecule, and didn't look for its reactions, whose products may lie much lower. Starts were put in contact, so a barrier may lie between the gas and a structure here.", "known_errors": "Against 5 measured energies of small molecules on RuO₂, IrO₂ and TiN, r²SCAN+rVV10 failed our check. It missed them by 0.47 eV on average (41% of their mean), mostly binding too strongly. The other methods' errors in the energies were 31% in rev-vdW-DF2, 17% in vdW-DF2 and 36% in RPBE. Against the RPA on its own structures, on Cu, Ru, Mo and TiN, r²SCAN+rVV10 bound molecules more strongly by 0.42 eV on average (44%, in 38 cases), and atoms and radicals by 0.45 eV (12%, in 17). rev-vdW-DF2 did so by 21% and 13%. In 70 random cases, two searches that were at least as thorough as this one differed by over 0.05 eV in five (by up to 1.2 eV, or about 50%), and in a sixth only one of them found a minimum with the molecule whole. So a lower structure is missed in a few per cent or more. In 25 cases, 1.3 to 2 times the area moved the energy by 0.02 eV on average (1%), and 0.19 at most. On ten metallic faces two more held layers moved CO's and O's energies by 0.06 eV on average (2%), and by 0.13 at most.", "notes": ["θ-TaN has the structure of WC, and isn't the usual hexagonal phase, ε. Barrier films are mostly cubic or amorphous.", "The energies here count from a higher, metastable form."], "adsorption_energy_eV": {"r²SCAN+rVV10": -0.28, "rev-vdW-DF2": -0.2, "vdW-DF2": -0.18, "RPBE": -0.01}, "agreement": "The 4 functionals agree on the sign. They span 0.27 eV, or 96% of r²SCAN+rVV10's value.", "in_r²SCAN+rVV10": {"geometry": {"about": "A bond here is a distance within 0.4 Å of the sum of two covalent radii, or 0.3 Å with H.", "binding": "1 of its C is bonded to 1 Ta of the surface; 2 of its H are each bonded to 1 Ta of the surface.", "bonds_to_the_surface": {"adsorbate C (which had bonds to 1 C and 3 H) to surface Ta (which had 3 N among its neighbours)": {"ang": [2.73], "bond_index_ICOBI": [0.14]}, "adsorbate H (which had bonds to 1 C) to surface Ta (which had 3 N among its neighbours)": {"ang": [2.29, 2.29], "bond_index_ICOBI": [0.07, 0.06]}}, "height_of_its_lowest_C_over_the_outermost_Ta_ang": 2.79, "its_most_changed_bonds_free_and_adsorbed_ang": {"C–H": [[1.091, 1.121], [1.091, 1.116], [1.091, 1.093], [1.091, 1.091]], "C–C": [[1.522, 1.515]]}, "largest_move_in_the_slab_but_for_H_ang": {"Ta": 0.07}, "shortest_distance_to_its_periodic_images_ang": 7.26}, "parts_of_the_energy_eV": {"straining_the_slab": 0.06, "straining_the_adsorbate": 0.04, "joining_the_two_in_those_shapes": -0.38}, "rVV10's_term_within_the_whole_eV": -0.24, "bader_charges_e": {"net_on_the_adsorbate's_atoms": -0.08, "at_its_closest_bonds_before_and_after": {"adsorbate C (which had bonds to 1 C and 3 H)": [0.06, -0.06], "adsorbate H (which had bonds to 1 C)": [-0.02, -0.06], "surface Ta (which had 3 N among its neighbours)": [0.79, 0.85]}}, "dipole_of_the_free_adsorbate_debye": 0.0, "work_function_clean_and_covered_eV": [5.23, 4.52], "d_band_centre_of_the_clean_site_from_the_fermi_level_eV": {"Ta": 1.42}, "other_relaxed_structures": [{"binding": "1 of its H is bonded to 1 Ta of the surface.", "closest_bonds": ["adsorbate H (which had bonds to 1 C) to surface Ta (which had 3 N among its neighbours), 2.27 Å"], "energy_from_the_same_zero_eV": -0.27}], "structure": {"about": "In Å, from the slab's nearest atom, with z along the outward normal.", "cell_ang": [[10.15, 0.0, 0.0], [-5.075, 8.79, 0.0], [0.0, 0.0, 30.0]], "adsorbate": ["C 0.05 -1.24 3.60", "C 0.23 -0.02 2.72", "H -0.22 -2.11 3.00", "H -0.74 -1.08 4.33", "H 0.97 -1.47 4.14", "H -0.71 0.21 2.17", "H 1.08 -0.17 2.01", "H 0.48 0.89 3.27"], "nearest_atoms_of_the_slab": ["Ta 0.00 0.00 0.00", "Ta 2.56 -1.49 -0.08", "Ta 2.55 1.49 -0.08", "Ta -2.54 1.47 -0.08", "Ta 0.01 -2.95 -0.08", "Ta -2.54 -1.47 -0.08", "Ta 0.01 2.95 -0.08", "N 0.85 -1.46 -1.53", "N -1.68 0.00 -1.53", "N 0.85 1.46 -1.53"]}}, "as_the_other_functionals_relaxed_it": {"rev-vdW-DF2": {"lattice_longer_by_percent": 0.3, "binding": "Its H is near enough to the surface's Ta for a long or partial bond.", "distance_from_its_H_to_Ta_ang": 2.64}, "vdW-DF2": {"lattice_longer_by_percent": 2.7, "binding": "No atom of it is within bonding distance of the surface, and it has no ordinary hydrogen bond.", "distance_from_its_H_to_Ta_ang": 3.29}, "RPBE": {"lattice_longer_by_percent": 1.2, "binding": "No atom of it is within bonding distance of the surface, and it has no ordinary hydrogen bond.", "distance_from_its_H_to_Ta_ang": 4.81}}, "orbital_levels_from_the_vacuum_eV": {"about": "An empty level within 1.2 eV of the vacuum is left out.", "r²SCAN+rVV10": {"free_adsorbate": {"highest_filled": -8.42}}}, "runs_below": "They are those on the slab with its adsorbate, and any that ran out of memory. The references' had like inputs, and are left out with their warnings. The first steps were stopped after six on purpose, which the DFT code can call a failure.", "run_times": ["relaxations with a learned potential, and not DFT (92 atoms): 14 s on one shared H100.", "search for poses with the learned potential PET-MAD-S 1.6.0 and D3 (92 atoms): 677 s on 16 vCPUs (Intel Xeon).", "r²SCAN+rVV10 first steps from several poses in the DFT code, 3 runs (92 atoms): 859 to 4,050 s each on 8 vCPUs (AMD EPYC, Intel Xeon).", "r²SCAN+rVV10 relaxation, 5 runs (92 atoms): 175 to 2,344 s each on 8 vCPUs (Intel Xeon).", "run in the DFT code that needed more memory, 2 runs: 762 to 1,152 s each on 8 vCPUs (AMD EPYC, Intel Xeon).", "r²SCAN+rVV10 single point (92 atoms): 592 s on 16 vCPUs (AMD EPYC).", "r²SCAN+rVV10 single point (92 atoms): 2,102 s on 8 vCPUs (Intel Xeon).", "rev-vdW-DF2 relaxation (92 atoms): 1,046 s on 8 vCPUs (Intel Xeon).", "rev-vdW-DF2 single point (92 atoms): 295 s on 8 vCPUs (Intel Xeon).", "vdW-DF2 relaxation (92 atoms): 1,383 s on 8 vCPUs (Intel Xeon).", "vdW-DF2 single point (92 atoms): 412 s on 8 vCPUs (Intel Xeon).", "RPBE relaxation (92 atoms): 2,223 s on 8 vCPUs (Intel Xeon).", "RPBE single point (92 atoms): 452 s on 8 vCPUs (Intel Xeon)."]}